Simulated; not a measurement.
{"formula": "Hf5Ge3", "space_group": "P6_3/mcm", "property": "dilute substitutional solute", "of": {"solute": "As"}, "method": {"name": "r²SCAN supercell, relaxed in a fixed cell and corrected for its strain", "program": "dft", "known_error": "In pure non-magnetic metals, plain r²SCAN missed 22 measured heats of solution by 0.13 eV on average and up to 0.5, 32 changes of volume by 0.6 Å³ and up to 3.8, with transition metals' the worst, and 18 bindings with a vacancy by 0.07 eV and up to 0.2, and all three heats at saturation were 0.3 to 0.7 eV too high; no compound was checked."}, "notes": ["One atom of As took the place of one of Ge or Hf in a supercell of 48 atoms that repeats every 9.7 Å, and the atoms were relaxed in the fixed cell. Each of three unlike sites was calculated.", "An element's sites are numbered in the order in which the structure lists them.", "The values leave out spin–orbit coupling."], "values": {"replaces": "Ge", "heat_of_solution_from_its_element_eV": -1.53, "chemical_potential_of_the_replaced_atom_for_that_heat_from_its_element_eV": -1.13, "heat_of_solution_at_saturation_eV": 0.26, "change_of_volume_Å3_per_solute_atom": -0.8}, "structure": {"cell": {"a": 7.96, "c": 5.53}, "sites": [["Hf", "4d", "1/3", "2/3", 0], ["Hf", "6g", 0.2525, 0, 0.25], ["Ge", "6g", 0.6109, 0, 0.25]], "relaxed_in": "r²SCAN", "starting_structure": "a calculated one from the Materials Project"}, "ground_state": {"method": "r²SCAN", "program": "dft", "energy_above_hull_meV_per_atom": 8, "magnetic_order": "none"}, "notes_on_the_results": {"notes": ["Its heat of solution on Ge is −1.53 eV, counted from black As (space group Cmce, not its usual form), so dissolving it gives off heat. That is for the growth of the host that favours the solute most, with a chemical potential, counted from the element at 0 K, of −1.13 eV for Ge, in equilibrium with solid Hf₃Ge₂ from the Materials Project and solid Hf₂Ge from the Materials Project. The heat would be 0.30 eV on Hf2 and 1.47 eV on Hf1, in the growth that favours each. At saturation the heat on Ge is 0.26 eV, with chemical potentials, counted from the elements at 0 K, of −1.79 eV for As and −1.13 eV for Ge, in equilibrium with solid Hf₃Ge₂ from the Materials Project, solid Hf₂Ge from the Materials Project and solid HfAs from the Materials Project. The higher the heat at saturation, the less dissolves.", "With the As on Ge, relaxing moves the nearest atoms: 9 Hf by under 0.01 Å. The As stays on the site, and as nearest neighbours has 9 Hf at 2.72 to 2.96 Å. By the cell's stress and the host's bulk modulus, each atom of As would shrink the crystal by 0.8 Å³, or 4% of a mean atom's volume. This state has no moments, and no run started with one on the solute.", "On Hf2 the As would change the volume by +9.6 Å³, ends 2.19 Å off the site, and has 4 Hf at 2.56 Å. On Hf1 it would change the volume by +0.1 Å³, and has 2 Hf at 2.56 Å and 6 Ge at 2.91 Å.", "No site between the atoms was calculated. Each cell was relaxed again after the As had been pushed 0.3 Å off its place, so that no symmetry could hold it. That gained no more than 0.02 eV. A lower form may still have been missed. Zero-point motion and the entropy of vibrations are left out."]}, "run_times": {"this_property": ["Choice of a supercell: 2 s on 16 vCPUs (AMD EPYC).", "r²SCAN single point (16 atoms, 588 k-points): 23 s on 16 vCPUs (AMD EPYC).", "r²SCAN single point, 5 runs: from 24 s (16 atoms, 588 k-points) to 4.6 min (48 atoms, 196 k-points) on 16 vCPUs (AMD EPYC), summing to 12 min.", "r²SCAN relaxation in a fixed cell, 9 runs (48 atoms, 3×3×3 k-mesh): from 47 s (4 steps) to 4.1 min (16 steps) on 16 vCPUs (AMD EPYC), summing to 15 min.", "Together these used 7.1 vCPU-hours.", "Its runs, timed or not, include those on the perfect crystal, but not any shared ones behind its elements' energies and its competing phases."]}}